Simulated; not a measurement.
{"material": "amorphous Si₅₃B₄₇ oxynitride with 46% N", "family": "silicate glasses and oxynitrides", "design": {"base": "Si", "second": "B", "second_percent": 47, "third": null, "third_percent": 0, "fourth": null, "fourth_percent": 0, "nitrogen": 46}, "nominal_atomic_percent": {"B": 19.3, "N": 27.11, "O": 31.82, "Si": 21.77}, "method": "One cell of this glass, which learned potentials quenched from the melt and DFT then relaxed. One cell's values scatter about the glass's. Springs kept the hot anions from pairing. So fast a quench leaves more disorder than a real glass has, and the composition may really crystallise or unmix. VASP then calculated the cells in r²SCAN+rVV10 at one k-point, without spin. A cell counts as relaxed if no force is over 0.15 eV/Å. A learned potential proposes how the ions follow a strain or a field, and directions in which it slides are pinned. That can leave one cell's modulus a fifth too high. The moduli are Voigt's averages, an upper bound. Neighbours are counted within 1.32 times the cation's usual distance to its three nearest anions, and their means are over the cations. The mean bond length averages each kind of bond's median. The formation energy is from the elements' crystals and molecules, whose runs had their own cutoff and k-meshes, with no correction. The electrons' responses are plain r²SCAN's. The spectrum is of independent electrons on a finer mesh, with the empty bands raised by HSE06's shift. Tauc's line is fitted where α is 30,000 to 200,000 per cm, and no gap is given where it ends well below the cells' lowest transitions. The index is at 633 nm, from ε∞ in a finite field, with that spectrum's dispersion.", "check_against_measurements": {"summary": "Against measurements on dense films and bulk glasses of oxides and oxynitrides, this method's mean error, and its root-mean-square error in a change, were: density 1% low and 5% (45 cases); Young's modulus 18% low and 21% (29 cases); index 1% high and 3% (34 cases); dielectric constant κ 3% low and 37% (76 cases); Tauc gap 13% low and 23% (31 cases, and 1 with no value). Over amorphous materials of all sorts, they were 1% high and 2% for 50 bond lengths, and 1% high and 13% for 53 coordination numbers. No formation energy or thermal conductivity was compared.", "properties": {"density": {"bar": "met", "least_change_taken_as_resolved": "12%"}, "Young's modulus": {"bar": "missed, with an error in a change of 21% (23% among films), against a bar of 11% and 64% for predicting no change", "least_change_taken_as_resolved": "26%"}, "refractive index": {"bar": "missed, with an error in a change of 4.1% among films, against a bar of 3.5% and 19% for predicting no change", "least_change_taken_as_resolved": "7%"}, "dielectric constant κ": {"bar": "missed, with an error in a change of 37% (45% among films), against a bar of 15% and 90% for predicting no change", "least_change_taken_as_resolved": "57%"}, "Tauc gap": {"bar": "missed, with an error in a change of 23%, against a bar of 9% and 39% for predicting no change", "least_change_taken_as_resolved": "26%"}, "mean bond length": {"bar": "missed, with an error in a change of 2.7% among films, against a bar of 2% and 22% for predicting no change", "least_change_taken_as_resolved": "4%"}, "mean coordination number": {"bar": "missed, with an error in a change of 13% (15% among films), against a bar of 10% and 69% for predicting no change", "least_change_taken_as_resolved": "17%"}}}, "caution": "Some of these results are doubtful; see the notes after them.", "atoms_in_the_cell": {"B": 19, "N": 27, "O": 32, "Si": 22}, "density_g_per_cm3": 2.314, "youngs_modulus_gpa": 100.486, "mean_coordination": 3.512, "mean_bond_length_angstrom": 1.581, "formation_energy_ev_per_atom": -1.851, "bulk_modulus_gpa": 54.966, "shear_modulus_gpa": 42.034, "failures": [], "structure_from_the_learned_potential": {"cubic_cell_side_angstrom": 10.716, "positions_angstrom": {"B": [[7.888, 1.838, 8.322], [3.411, 2.414, 3.248], [5.269, 3.325, 1.961], [5.61, 10.658, 0.261], [2.891, 4.716, 2.704], [9.385, 5.947, 6.868], [1.506, 10.403, 5.008], [1.263, 1.798, 3.476], [3.217, 6.292, 4.647], [1.369, 8.83, 0.695], [8.359, 1.597, 5.833], [4.885, 8.141, 2.39], [1.634, 2.983, 9.93], [8.757, 4.107, 8.359], [1.273, 7.783, 4.363], [8.997, 0.451, 3.665], [6.747, 10.438, 8.748], [4.96, 7.584, 8.412], [2.785, 8.197, 8.646]], "N": [[3.929, 3.591, 2.608], [4.213, 9.32, 2.871], [0.523, 7.497, 3.136], [1.931, 6.723, 5.197], [8.61, 5.519, 8.043], [4.051, 0.905, 8.261], [5.753, 9.985, 9.683], [7.674, 3.215, 8.813], [4.645, 3.687, 9.028], [7.603, 2.682, 5.319], [1.687, 10.016, 1.491], [2.221, 2.684, 4.062], [1.498, 4.645, 2.209], [7.058, 5.499, 4.388], [5.49, 3.577, 0.587], [0.649, 1.889, 2.17], [1.035, 0.478, 3.941], [9.151, 5.221, 5.652], [3.805, 1.01, 3.034], [9.725, 10.084, 2.919], [6.378, 7.3, 8.283], [4.151, 0.084, 0.41], [1.961, 2.939, 8.567], [3.665, 2.488, 6.415], [2.156, 0.473, 6.024], [3.838, 7.306, 9.218], [2.632, 2.898, 0.264]], "O": [[10.585, 6.202, 0.742], [4.447, 6.371, 5.275], [6.994, 9.867, 7.511], [8.637, 7.409, 9.884], [6.366, 0.142, 3.645], [8.904, 7.898, 1.683], [6.573, 0.438, 1.073], [8.532, 1.433, 7.191], [0.107, 8.732, 0.133], [4.754, 7.684, 1.1], [6.562, 7.931, 5.576], [5.742, 7.433, 3.171], [6.17, 2.616, 2.688], [3.254, 5.885, 3.326], [8.939, 0.598, 5.015], [7.364, 0.874, 9.123], [10.327, 6.957, 6.837], [1.844, 7.792, 7.783], [1.344, 9.028, 4.954], [0.789, 2.936, 6.165], [8.434, 1.364, 2.797], [8.833, 7.699, 4.226], [9.61, 5.402, 3.011], [2.765, 9.489, 9.095], [9.985, 3.563, 8.115], [0.401, 3.259, 10.533], [1.368, 5.2, 7.412], [2.232, 7.778, 0.548], [6.801, 5.369, 9.988], [3.51, 5.435, 0.351], [4.717, 10.59, 5.548], [4.663, 8.503, 7.361]], "Si": [[0.301, 5.912, 2.304], [0.47, 0.136, 2.377], [8.742, 6.082, 4.206], [6.866, 1.182, 2.497], [1.215, 3.204, 1.258], [4.793, 10.6, 3.913], [3.948, 3.92, 10.631], [6.288, 3.832, 9.739], [3.353, 10.486, 1.865], [7.73, 4.251, 5.367], [1.235, 6.68, 6.789], [5.906, 6.768, 4.615], [7.599, 6.443, 9.077], [2.15, 2.213, 5.677], [6.281, 8.495, 7.042], [4.059, 10.417, 9.456], [0.781, 3.698, 7.579], [3.654, 2.623, 8.126], [9.683, 8.401, 3.018], [3.756, 0.694, 6.581], [3.623, 7.031, 0.161], [9.727, 7.533, 0.339]]}}, "structure_relaxed_by_dft": {"cubic_cell_side_angstrom": 10.714, "positions_angstrom": {"B": [[7.919, 1.847, 8.356], [3.423, 2.423, 3.246], [5.282, 3.334, 1.964], [5.611, 10.668, 0.274], [2.893, 4.719, 2.688], [9.397, 5.924, 6.835], [1.472, 10.41, 5.014], [1.241, 1.806, 3.474], [3.211, 6.29, 4.64], [1.373, 8.822, 0.707], [8.358, 1.587, 5.876], [4.893, 8.138, 2.392], [1.642, 2.988, 9.91], [8.764, 4.128, 8.352], [1.264, 7.789, 4.348], [8.988, 0.435, 3.699], [6.734, 10.448, 8.748], [4.946, 7.572, 8.408], [2.775, 8.201, 8.658]], "N": [[3.938, 3.597, 2.603], [4.216, 9.313, 2.88], [0.521, 7.487, 3.119], [1.944, 6.748, 5.192], [8.577, 5.521, 7.993], [4.054, 0.908, 8.264], [5.747, 9.991, 9.692], [7.706, 3.219, 8.842], [4.666, 3.68, 9.024], [7.57, 2.652, 5.376], [1.68, 10.009, 1.504], [2.215, 2.688, 4.039], [1.496, 4.647, 2.186], [7.051, 5.483, 4.414], [5.511, 3.583, 0.589], [0.645, 1.887, 2.157], [0.999, 0.488, 3.945], [9.173, 5.181, 5.63], [3.81, 1.011, 3.053], [9.699, 10.069, 2.928], [6.368, 7.315, 8.267], [4.147, 0.096, 0.429], [1.976, 2.942, 8.55], [3.671, 2.476, 6.405], [2.148, 0.484, 6.011], [3.829, 7.306, 9.219], [2.634, 2.922, 0.253]], "O": [[10.562, 6.189, 0.721], [4.447, 6.346, 5.268], [6.96, 9.892, 7.495], [8.647, 7.411, 9.85], [6.368, 0.135, 3.658], [8.892, 7.888, 1.672], [6.583, 0.448, 1.084], [8.58, 1.442, 7.229], [0.11, 8.728, 0.139], [4.764, 7.698, 1.093], [6.541, 7.937, 5.565], [5.755, 7.424, 3.168], [6.176, 2.615, 2.694], [3.243, 5.89, 3.314], [8.94, 0.588, 5.05], [7.358, 0.883, 9.136], [10.333, 6.939, 6.813], [1.828, 7.796, 7.8], [1.303, 9.031, 4.948], [0.795, 2.944, 6.153], [8.439, 1.363, 2.832], [8.831, 7.672, 4.225], [9.595, 5.383, 2.989], [2.762, 9.494, 9.116], [10.01, 3.61, 8.118], [0.394, 3.238, 10.513], [1.412, 5.204, 7.39], [2.23, 7.759, 0.566], [6.81, 5.382, 9.973], [3.537, 5.435, 0.369], [4.715, 10.572, 5.561], [4.64, 8.517, 7.361]], "Si": [[0.292, 5.905, 2.286], [0.446, 0.129, 2.38], [8.741, 6.053, 4.201], [6.874, 1.18, 2.514], [1.207, 3.204, 1.244], [4.794, 10.588, 3.923], [3.966, 3.923, 10.627], [6.309, 3.837, 9.748], [3.346, 10.489, 1.882], [7.732, 4.225, 5.379], [1.246, 6.693, 6.782], [5.903, 6.751, 4.612], [7.594, 6.454, 9.045], [2.154, 2.223, 5.656], [6.254, 8.512, 7.026], [4.058, 10.422, 9.472], [0.802, 3.711, 7.567], [3.668, 2.626, 8.114], [9.671, 8.383, 3.013], [3.744, 0.683, 6.586], [3.629, 7.033, 0.166], [9.718, 7.533, 0.324]]}}, "notes_on_the_results": {"known_limit": "Over the 6 cells of amorphous Si₅₃B₄₇ oxynitride with 46% N, 9 of the 116 B atoms have only two neighbours. The learned potential's fast quench often leaves such atoms, so boron's coordination here, and the properties that depend on it, needn't be a real glass's."}, "run_times": ["melt and quench on the learned potential PET-MAD-S 1.6 (with VASP's single points, to correct its pressure), 6 runs (100 to 102 atoms): 6,771 to 7,018 s each on 4 vCPUs (AMD EPYC).", "r²SCAN+rVV10 relaxation in VASP, 6 runs (100 to 102 atoms): 207 to 466 s each on 16 vCPUs (AMD EPYC, Intel Xeon).", "r²SCAN response to a field in VASP, 4 runs (100 to 102 atoms): 981 to 1,314 s each on 16 vCPUs (AMD EPYC, Intel Xeon).", "r²SCAN+rVV10 force constants in VASP, 4 runs (100 to 102 atoms): 503 to 792 s each on 16 vCPUs (AMD EPYC).", "r²SCAN+rVV10 elastic constants in VASP, 6 runs (100 to 102 atoms): 505 to 975 s each on 16 vCPUs (AMD EPYC, Intel Xeon).", "HSE06 levels in VASP, 4 runs (100 to 102 atoms): 76 to 146 s each on 16 vCPUs (AMD EPYC, Intel Xeon).", "r²SCAN optical spectrum in VASP, 4 runs (100 to 102 atoms): 328 to 663 s each on 16 vCPUs (AMD EPYC, Intel Xeon)."]}